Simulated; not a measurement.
{"formula": "Rb5AsSe4Cl2", "space_group": "Amm2", "property": "relaxed structure and formation energy", "method": {"name": "r²SCAN+rVV10", "program": "dft"}, "notes": ["A learned potential took the relaxation's first steps, and DFT finished it. No distortion of lower symmetry was looked for, except any that an order of spins or orbitals brings, so the crystal may be unstable against one.", "The hull is built from a list of measured and predicted phases of these elements, in the same method. Most of those were relaxed by a learned potential and then loosely by DFT, which in a few left the potential's cell as it was.", "A label such as Rb1 counts that element's sites, in the structure's order.", "The formation energy is relative to bcc Rb, grey As, trigonal Se and Cl₂ molecules.", "Our list of phases has no other structure of this formula, so none was compared.", "The gap in r²SCAN+rVV10 is typically 20 to 30% too narrow, by our tests."], "structure": {"cell": {"a": 10.095, "b": 10.965, "c": 7.956}, "sites": [["Rb", "2a", 0, 0, 0], ["Rb", "8f", 0.2514, 0.1924, 0.497], ["As", "2b", 0.5, 0, 0.0269], ["Se", "4c", 0.3117, 0, 0.857], ["Se", "4e", 0.5, 0.1699, 0.199], ["Cl", "4d", 0, 0.2401, 0.2465]], "relaxed_in": "r²SCAN+rVV10", "before_relaxation": {"source": "a calculated one from the Alexandria database", "space_group": "Amm2", "cell": {"a": 10.129, "b": 11.687, "c": 8.176}, "sites": [["Rb", "2a", 0, 0, 0], ["Rb", "8f", 0.2527, 0.199, 0.484], ["As", "2b", 0.5, 0, 0.0062], ["Se", "4c", 0.31, 0, 0.8388], ["Se", "4e", 0.5, 0.1607, 0.1791], ["Cl", "4d", 0, 0.2293, 0.2318]]}}, "values": {"formation_energy_eV_per_atom": -1.349, "energy_above_hull_meV_per_atom": 71, "cohesive_energy_eV_per_atom": 3.07, "band_gap_eV": 1.63, "gap_is_direct": true, "least_direct_gap_eV": 1.63, "density_g_per_cm3": 3.35, "volume_Å3_per_atom": 36.7, "magnetic_order": "none", "dimensions_of_bonding": 3, "is_polar": true, "nearest_neighbours_Å": {"As–Se": 2.31, "Rb–Cl": 3.27}, "neighbours": {"Rb1": "4 Cl (2 at 3.28 and 2 at 3.49 Å) and 2 Se at 3.35 Å", "Rb2": "2 Cl at 3.27 and 3.31 Å and 4 Se at 3.34 to 3.61 Å", "As": "4 Se (2 at 2.31 and 2 at 2.33 Å) [AsSe₄ tetrahedron]", "Se1": "1 As at 2.33 Å and 5 Rb (1 at 3.35, 2 at 3.60 and 2 at 3.61 Å)", "Se2": "1 As at 2.31 Å and 4 Rb (2 at 3.34 and 2 at 3.46 Å)", "Cl": "6 Rb at 3.27 to 3.49 Å"}, "lowest_mixture_of_other_formulas": [{"formula": "Rb3AsSe4", "space_group": "Pnma", "share_of_atoms": 0.667, "formation_energy_eV_per_atom": -0.989, "structure_is_from": "the Materials Project"}, {"formula": "RbCl", "space_group": "Pm-3m", "share_of_atoms": 0.333, "formation_energy_eV_per_atom": -2.282, "structure_is_from": "the Materials Project"}], "energy_above_that_mixture_meV_per_atom": 71}, "notes_on_the_results": {"notes": ["The RbCl in the mixture lies 5 meV per atom below its usual form, which is in space group Fm-3m (COD 9009736).", "No moments survive from a start with parallel spins.", "The band gap is direct, at the zone-boundary point k = (0, 1, 0). Here k is in the reciprocal axes of the conventional cell."], "on_the_method": {"known_error": "On compounds with a large volume per atom in our tests, it missed measured formation enthalpies by 0.06 eV per atom and volumes by 1.7% on average. Its competing phases and elements may have used any of our builds. Put on one zero, their energies agreed within 0.13 meV per atom in nine of ten, but about one magnetic run in fifty ended in another state."}}, "run_times": {"relaxation_and_ground_state": ["The learned potential PET-MAD, first guess at the structure, which DFT may not use (12 atoms): 15 s on 4 vCPUs (Intel Xeon).", "r²SCAN+rVV10 single point (12 atoms, 24 k-points, spin-polarised): 37 s on 4 vCPUs (Intel Xeon).", "r²SCAN+rVV10 relaxation, 2 runs (12 atoms): 7 s (96 k-points, 2 steps) and 11 s (24 k-points, 7 steps) on 16 vCPUs.", "r²SCAN+rVV10 single point with band energies (12 atoms, 32 k-points, bands at 54 k-points): 7 s on 16 vCPUs (AMD EPYC).", "r²SCAN+rVV10 single point with band energies (12 atoms, 32 k-points, bands at 4 k-points): 24 s on 4 vCPUs (Intel Xeon).", "Together these used 12 vCPU-minutes."]}}